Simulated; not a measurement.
{"formula": "Ni5PtSn2", "space_group": "I4/mmm", "property": "Mössbauer parameters", "of": {"nucleus": "119Sn"}, "method": {"name": "r²SCAN", "program": "dft", "known_error": "In our tests its isomer shifts missed 27 measured ones by 0.12 mm/s on average, and its splittings were typically a quarter off, and too large for tin(II)."}, "notes": ["The parameters are for atoms at rest. Velocities are for the γ ray of 23.87 keV. The splitting has the sign of eQVzz, for the excited level's tabulated quadrupole moment Q of −132 mb (Stone, IAEA, INDC(NDS)-0833, 2021).", "The isomer shift is against CaSnO₃ or SnO₂, from the density at the nucleus by a straight line that is fitted to the measured shifts of 27 sites. How well it ranks similar crystals hasn't been tested.", "Spin–orbit coupling is left out, which can move the gradients at and beside Pt and Sn. In our tests it moved some heavy elements' by next to nothing, and Bi's in Bi₂Se₃ by over half."], "structure": {"cell": {"a": 5.365, "c": 7.384}, "sites": [["Ni", "2a", 0, 0, 0], ["Ni", "8f", 0.25, 0.25, 0.25], ["Pt", "2b", 0, 0, 0.5], ["Sn", "4c", 0, 0.5, 0]], "relaxed_in": "r²SCAN", "starting_structure": "a calculated one from the Alexandria database"}, "values": {"sites": {"Sn": {"isomer_shift_mm_per_s": 1.39, "quadrupole_splitting_mm_per_s": -0.04, "Vzz_1e21_V_per_m2": 0.49, "asymmetry": 0.41, "Vzz_axis": "along c"}}}, "ground_state": {"method": "r²SCAN", "program": "dft", "energy_above_hull_meV_per_atom": 41, "magnetic_order": "none"}, "notes_on_the_results": {"notes": ["By Löwdin's projections, Sn's valence shell holds 1.47 s and 2.95 p electrons, of which the p orbital along the axis of Vzz holds 0.99 electrons, and the two across it 0.98 each on average. These counts move charge from anions to cations, so they compare only between sites with like neighbours, and to about 0.03 electron. In our tests an imbalance of under 0.2 electron followed the gradient poorly. In a few test crystals an s electron was worth about +3.6 mm/s of shift, and a p electron −0.4."]}, "run_times": {"this_property": ["r²SCAN single point with electric field gradients (8 atoms, 16×16×16 k-mesh): 21 s on 16 vCPUs (AMD EPYC).", "r²SCAN single point with electric field gradients (8 atoms, 12×12×12 k-mesh): 38 s on 4 vCPUs (AMD EPYC).", "r²SCAN single point (8 atoms, 10×10×10 k-mesh): 30 s on 4 vCPUs (AMD EPYC).", "Together these used 10 vCPU-minutes."]}}